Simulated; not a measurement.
{"material": "amorphous Hf₀.₇Al₀.₃O₁.₈₅ on GaAs", "family": "amorphous insulators on silicon, germanium and other cubic channels", "design": {"channel": "GaAs", "host": "Hf", "guest": "Al", "share": 0.3, "nitrogen": 0}, "what": "one cell of amorphous Hf₀.₇Al₀.₃O₁.₈₅", "formula": "Al12Hf28O74", "method": "Quenched from the melt with the learned potential PET-MAD, which also gave the vibrations, and relaxed with its cell in r²SCAN (our DFT code). The gap with vibrations is from one snapshot, so its difference from the gap at rest is noisy. A gap is at Γ. It passes over one filled level for every 20 anions, and up to as many empty ones that are spread over fewer than ten atoms. The optical permittivity is from r²SCAN in VASP.", "check_against_measurements": {"summary": "This method failed its check, against internal photoemission from one group on 12 channels and photoemission from seven groups on silicon. Between channels, a change in the insulator's conduction edge over the channel's valence edge was 0.68 eV off (root mean square), where 0.5 was allowed and predicting no change gives 0.70. A change of insulator was 0.69 eV off for electrons, against 0.64, and 0.87 for holes, against 0.92. Without silica, both were about twice as far off as predicting no change. Against internal photoemission, the conduction edges of insulators other than silica lay 0.5 eV too low on silicon, on average, and 0.5 eV too high on germanium. Barriers for holes were 0.7 eV too high on average, and Al₂O₃'s and HfO₂'s on silicon 0.9 to 2.3 eV too high. Nine of the alloy channels weren't compared, SiGe among them. The channel's gap, which the barrier for electrons subtracts, is unchecked, as are the density, the permittivity and the bonds.", "properties": {}}, "caveats": ["By our own rule, a cell is partly crystallised if its cations' strongest Bragg peak is over half a perfect crystal's. Glassy ones have 0.15 to 0.4 of it, and some lie between.", "The hybrid's gaps of these glasses can miss those of real films by about 2 eV either way. Silica's is 9.9 eV against a measured 8.9 (Afanas'ev and Stesmans, 2000)."], "quench_ps": 13.8, "partly_crystallised": false, "density_g_cm3": 7.377, "optical_permittivity_zz": 3.629, "gap_ev": {"r2scan": 4.554, "hse06": 5.619, "dielectric_dependent_pbe0": 6.608, "dielectric_dependent_pbe0_with_vibrations": 6.356}, "cations": {"Al": {"anions_around": 4.667, "median_bond_angstrom": 1.821}, "Hf": {"anions_around": 6.143, "median_bond_angstrom": 2.101}}, "largest_force_left_ev_angstrom": 0.032, "structure_from_learned_potential": {"lattice_angstrom": [[11.328, 0.0, 0.0], [0.0, 11.328, 0.0], [0.0, 0.0, 11.328]], "sites_fractional": [["O", 0.1511, 0.259, 0.7849], ["Al", 0.4042, 0.114, 0.6431], ["O", 0.3275, 0.2748, 0.9456], ["O", 0.6177, 0.0397, 0.1487], ["Hf", 0.0448, 0.8204, 0.8235], ["O", 0.5589, 0.3338, 0.0868], ["Hf", 0.0308, 0.3477, 0.6697], ["O", 0.6948, 0.3704, 0.832], ["Hf", 0.3728, 0.5567, 0.1942], ["O", 0.3424, 0.9736, 0.3331], ["O", 0.4767, 0.4258, 0.3043], ["Hf", 0.5244, 0.5224, 0.4559], ["O", 0.6553, 0.206, 0.6343], ["Hf", 0.7813, 0.103, 0.6978], ["O", 0.5679, 0.5206, 0.631], ["O", 0.0372, 0.3069, 0.2768], ["Hf", 0.7026, 0.8027, 0.3435], ["Hf", 0.6445, 0.3685, 0.2585], ["O", 0.7848, 0.6274, 0.632], ["Hf", 0.9177, 0.5933, 0.7501], ["O", 0.8863, 0.783, 0.7549], ["O", 0.3047, 0.9642, 0.0784], ["O", 0.9208, 0.0966, 0.3276], ["O", 0.4753, 0.7168, 0.9051], ["O", 0.4674, 0.8172, 0.1121], ["Hf", 0.849, 0.7206, 0.0574], ["O", 0.7027, 0.7432, 0.1635], ["O", 0.7378, 0.4888, 0.173], ["Hf", 0.1229, 0.5866, 0.0281], ["O", 0.462, 0.9643, 0.6432], ["O", 0.2622, 0.0613, 0.6708], ["Hf", 0.5735, 0.347, 0.6919], ["O", 0.6473, 0.8406, 0.953], ["O", 0.8262, 0.3781, 0.0137], ["O", 0.9371, 0.5017, 0.3424], ["O", 0.6, 0.2041, 0.3282], ["O", 0.1741, 0.7887, 0.3352], ["Al", 0.5861, 0.7178, 0.046], ["Hf", 0.7438, 0.8054, 0.6459], ["O", 0.0566, 0.0187, 0.0454], ["O", 0.4599, 0.4555, 0.8173], ["Hf", 0.0337, 0.6587, 0.3038], ["Hf", 0.9129, 0.4121, 0.1817], ["O", 0.1269, 0.0144, 0.4772], ["Al", 0.18, 0.3314, 0.2141], ["Al", 0.9436, 0.0698, 0.9473], ["Hf", 0.0698, 0.1677, 0.3841], ["O", 0.5796, 0.7545, 0.6959], ["O", 0.9685, 0.658, 0.9246], ["O", 0.4685, 0.3542, 0.515], ["O", 0.4104, 0.1637, 0.19], ["Al", 0.8566, 0.3132, 0.8715], ["O", 0.546, 0.9062, 0.3505], ["O", 0.7999, 0.2814, 0.2438], ["Hf", 0.6999, 0.0029, 0.9946], ["Al", 0.4086, 0.2787, 0.0814], ["O", 0.3896, 0.6285, 0.3698], ["O", 0.9064, 0.0254, 0.609], ["O", 0.1565, 0.624, 0.4803], ["Al", 0.2729, 0.7143, 0.433], ["Al", 0.2974, 0.9037, 0.6697], ["O", 0.7283, 0.8822, 0.4983], ["Hf", 0.8178, 0.5563, 0.4664], ["Hf", 0.3046, 0.367, 0.7905], ["O", 0.1242, 0.0228, 0.2556], ["O", 0.141, 0.8739, 0.6819], ["O", 0.6868, 0.4358, 0.4221], ["O", 0.9784, 0.7933, 0.1926], ["O", 0.1544, 0.7722, 0.9578], ["O", 0.427, 0.1115, 0.4882], ["O", 0.9555, 0.4327, 0.8208], ["O", 0.8717, 0.8933, 0.0082], ["Hf", 0.4214, 0.2459, 0.3749], ["Al", 0.1872, 0.0557, 0.115], ["O", 0.8894, 0.2463, 0.7257], ["O", 0.0573, 0.216, 0.5533], ["O", 0.1954, 0.4369, 0.6573], ["O", 0.9767, 0.2236, 0.9446], ["O", 0.8368, 0.089, 0.1022], ["Hf", 0.0764, 0.0481, 0.6507], ["O", 0.7154, 0.6233, 0.9644], ["Al", 0.1973, 0.9361, 0.366], ["Al", 0.4409, 0.949, 0.4632], ["O", 0.6465, 0.6508, 0.4268], ["Hf", 0.6675, 0.4566, 0.0011], ["O", 0.0167, 0.001, 0.8212], ["Hf", 0.9513, 0.9664, 0.1865], ["O", 0.3267, 0.8418, 0.5169], ["O", 0.6932, 0.9503, 0.7391], ["O", 0.9461, 0.4851, 0.5919], ["O", 0.1845, 0.2081, 0.1098], ["Hf", 0.4735, 0.6224, 0.75], ["O", 0.7922, 0.9356, 0.2685], ["O", 0.1742, 0.5759, 0.218], ["Hf", 0.455, 0.9791, 0.1937], ["O", 0.1944, 0.4676, 0.9072], ["O", 0.0794, 0.6534, 0.7236], ["O", 0.4248, 0.2462, 0.7195], ["O", 0.3284, 0.639, 0.6621], ["Hf", 0.5342, 0.8953, 0.8133], ["O", 0.3158, 0.3927, 0.1529], ["O", 0.3472, 0.8725, 0.8181], ["Al", 0.1827, 0.5891, 0.6275], ["O", 0.0778, 0.4105, 0.0901], ["O", 0.9586, 0.5912, 0.1361], ["Hf", 0.7467, 0.1118, 0.2618], ["O", 0.2982, 0.6396, 0.0524], ["O", 0.523, 0.5764, 0.1009], ["O", 0.2425, 0.2585, 0.3479], ["Hf", 0.1329, 0.2971, 0.9626], ["O", 0.5487, 0.0413, 0.908], ["O", 0.798, 0.1061, 0.8805], ["Hf", 0.3285, 0.8039, 0.9868], ["O", 0.8726, 0.71, 0.3934]]}, "structure_after_r2scan": {"lattice_angstrom": [[11.209, 0.176, -0.363], [0.176, 11.547, -0.189], [-0.363, -0.189, 11.332]], "sites_fractional": [["O", 0.145, 0.2612, 0.7826], ["Al", 0.4061, 0.1196, 0.6388], ["O", 0.33, 0.2715, 0.9462], ["O", 0.6169, 0.0324, 0.1503], ["Hf", 0.0585, 0.8322, 0.7973], ["O", 0.5585, 0.3339, 0.0891], ["Hf", 0.0215, 0.3443, 0.6695], ["O", 0.6883, 0.3744, 0.8346], ["Hf", 0.3687, 0.554, 0.2002], ["O", 0.3439, 0.9695, 0.3274], ["O", 0.4797, 0.4275, 0.3078], ["Hf", 0.5339, 0.5286, 0.4592], ["O", 0.6387, 0.1982, 0.6443], ["Hf", 0.7764, 0.099, 0.698], ["O", 0.5662, 0.5273, 0.637], ["O", 0.0407, 0.3004, 0.2699], ["Hf", 0.7126, 0.8049, 0.3471], ["Hf", 0.6482, 0.3681, 0.2621], ["O", 0.7886, 0.6225, 0.6377], ["Hf", 0.9286, 0.5976, 0.7566], ["O", 0.8901, 0.7843, 0.7611], ["O", 0.3056, 0.9658, 0.0705], ["O", 0.9298, 0.0978, 0.3247], ["O", 0.4595, 0.6922, 0.9109], ["O", 0.4656, 0.8137, 0.117], ["Hf", 0.8463, 0.7125, 0.0649], ["O", 0.7029, 0.7401, 0.1688], ["O", 0.734, 0.485, 0.1791], ["Hf", 0.1152, 0.5744, 0.0385], ["O", 0.4661, 0.9724, 0.6375], ["O", 0.2669, 0.067, 0.6716], ["Hf", 0.5637, 0.3507, 0.6884], ["O", 0.6224, 0.845, 0.9565], ["O", 0.8256, 0.3844, 0.0143], ["O", 0.9409, 0.4981, 0.3466], ["O", 0.6093, 0.2093, 0.3354], ["O", 0.1755, 0.7815, 0.3472], ["Al", 0.579, 0.7133, 0.0492], ["Hf", 0.7358, 0.7947, 0.6533], ["O", 0.044, 0.0155, 0.0401], ["O", 0.4486, 0.4632, 0.805], ["Hf", 0.0378, 0.6551, 0.3107], ["Hf", 0.9122, 0.4074, 0.1855], ["O", 0.1356, 0.0172, 0.4707], ["Al", 0.1831, 0.3249, 0.2133], ["Al", 0.9574, 0.0823, 0.9274], ["Hf", 0.0812, 0.1666, 0.3776], ["O", 0.5709, 0.7548, 0.7033], ["O", 0.9697, 0.6475, 0.9354], ["O", 0.4801, 0.3595, 0.515], ["O", 0.4168, 0.165, 0.1943], ["Al", 0.8515, 0.3269, 0.868], ["O", 0.5546, 0.9122, 0.3551], ["O", 0.802, 0.2794, 0.2442], ["Hf", 0.7035, 0.0013, 0.9981], ["Al", 0.4114, 0.275, 0.0863], ["O", 0.3891, 0.6262, 0.3774], ["O", 0.9032, 0.0403, 0.5998], ["O", 0.1458, 0.6186, 0.4721], ["Al", 0.276, 0.7068, 0.4563], ["Al", 0.301, 0.9123, 0.6606], ["O", 0.7376, 0.8727, 0.511], ["Hf", 0.8268, 0.5592, 0.4664], ["Hf", 0.3022, 0.3668, 0.7962], ["O", 0.1269, 0.0128, 0.2487], ["O", 0.1435, 0.8812, 0.6589], ["O", 0.6966, 0.4402, 0.4276], ["O", 0.9804, 0.7875, 0.1949], ["O", 0.1546, 0.7971, 0.9393], ["O", 0.4273, 0.1155, 0.4846], ["O", 0.9505, 0.4352, 0.8182], ["O", 0.8514, 0.8817, 0.0273], ["Hf", 0.4318, 0.2474, 0.3758], ["Al", 0.1818, 0.0491, 0.1106], ["O", 0.878, 0.2497, 0.7238], ["O", 0.0545, 0.219, 0.5457], ["O", 0.1906, 0.4364, 0.6628], ["O", 0.9762, 0.2315, 0.9396], ["O", 0.8276, 0.0879, 0.1109], ["Hf", 0.0771, 0.0564, 0.6367], ["O", 0.7025, 0.6216, 0.9722], ["Al", 0.2035, 0.9273, 0.3649], ["Al", 0.4449, 0.9531, 0.4608], ["O", 0.6511, 0.655, 0.4287], ["Hf", 0.6583, 0.4582, 0.0067], ["O", 0.0303, 0.0108, 0.8081], ["Hf", 0.9477, 0.9595, 0.1822], ["O", 0.3316, 0.8498, 0.5122], ["O", 0.6968, 0.9457, 0.7397], ["O", 0.9608, 0.493, 0.5937], ["O", 0.1848, 0.2, 0.1058], ["Hf", 0.4618, 0.6301, 0.7431], ["O", 0.7995, 0.936, 0.2815], ["O", 0.1766, 0.5671, 0.2239], ["Hf", 0.4569, 0.9763, 0.194], ["O", 0.191, 0.4633, 0.9159], ["O", 0.0878, 0.6586, 0.7226], ["O", 0.4162, 0.2542, 0.712], ["O", 0.3203, 0.6434, 0.6253], ["Hf", 0.5346, 0.9106, 0.8081], ["O", 0.3139, 0.388, 0.153], ["O", 0.3541, 0.8651, 0.8055], ["Al", 0.1712, 0.5798, 0.618], ["O", 0.0768, 0.4057, 0.0921], ["O", 0.9544, 0.5832, 0.1446], ["Hf", 0.7507, 0.1113, 0.2671], ["O", 0.2806, 0.6504, 0.064], ["O", 0.5159, 0.5754, 0.1077], ["O", 0.2494, 0.2577, 0.347], ["Hf", 0.1375, 0.2975, 0.9627], ["O", 0.557, 0.0563, 0.8969], ["O", 0.8054, 0.0911, 0.8794], ["Hf", 0.3279, 0.7983, 0.9834], ["O", 0.8777, 0.7076, 0.3947]]}, "run_times": ["r²SCAN and HSE06 on the channel's crystal in our DFT code (8 atoms): 46 s on 16 vCPUs (Intel Xeon).", "melt, quench and vibrations of the glass with PET-MAD, 6 runs (114 atoms): 2,317 to 2,909 s each on 4 vCPUs (AMD EPYC).", "r²SCAN relaxation of the glass in our DFT code, 6 runs (114 atoms): 196 to 564 s each on 16 vCPUs (AMD EPYC, Intel Xeon).", "levels of the glass in our DFT code, once with HSE06 and twice with dielectric-dependent PBE0, 6 runs (114 atoms): 466 to 752 s each on 16 vCPUs (AMD EPYC).", "melt and quench of the insulator on the channel with PET-MAD, 10 runs (234 atoms): 671 to 1,952 s each on 16 vCPUs (AMD EPYC, Intel Xeon).", "r²SCAN relaxation of the stack in our DFT code, 10 runs (234 atoms): 262 to 529 s each on 16 vCPUs (AMD EPYC, Intel Xeon)."]}